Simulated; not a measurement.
{"formula": "SiS2", "space_group": "P2_1/c", "property": "point defect", "of": {"defect": "P on S's site", "site": ["S", "4e", 0.2521, 0.1412, 0.4903]}, "method": {"name": "HSE06 supercell at one k-point, with the atoms held where r²SCAN+rVV10 left them after a search in PBEsol, and corrected for its size", "program": "VASP 6.6.1, with our DFT code for the band gap and the permittivities, and pydefect 0.10.1 for the correction", "known_error": "Only two deep acceptors' levels were checked, which were 0.06 and 0.13 eV deeper than measured."}, "notes": ["Charges from +3 to −1 were calculated, in a supercell of 48 atoms whose images lie 10.8 Å apart. There, at one mean-value k-point, away from Γ, VASP relaxed 14 defect structures with PBEsol, and then, with r²SCAN+rVV10, the best at each charge that the defect held. A relaxation stops, often at its first step in the second functional, once it is predicted to gain under 4 meV more in the first or 8 meV in the second, and that gain is counted. One that runs out of steps may have up to 50 meV left. The size correction (after Kumagai and Oba) uses a static permittivity of 4.1 to 6.7 by axis. Of two sites it is on the one that is lowest at a charge of −1, by 0.02 eV in PBEsol. Its other charges were started only there, and on another site its levels may differ.", "Only the nearest neighbours are listed, so longer bonds may be left out.", "The remaining notes are on the crystal's structure and ground state.", "The gap in r²SCAN+rVV10 is typically 20 to 30% too narrow, by our tests."], "caution": "Some of these results are doubtful; see the notes after them.", "values": {"host_band_gap_eV": 4.08, "stable_charges": [1, 0, -1], "transition_levels": [{"charges": "+1/0", "above_valence_band_eV": 1.28, "below_conduction_band_eV": 2.81}, {"charges": "0/-1", "above_valence_band_eV": 2.24, "below_conduction_band_eV": 1.84}]}, "structure": {"cell": {"a": 6.192, "b": 7.814, "c": 5.843, "beta": 103.78}, "sites": [["Si", "4e", 0.1223, 0.1352, 0.1171], ["S", "4e", 0.2286, 0.6065, 0.5115], ["S", "4e", 0.2521, 0.1412, 0.4903]], "relaxed_in": "r²SCAN+rVV10", "starting_structure": "a calculated one from the Materials Project"}, "ground_state": {"method": "r²SCAN+rVV10", "program": "our DFT code", "energy_above_hull_meV_per_atom": 0, "magnetic_order": "none"}, "notes_on_the_results": {"notes": ["VASP then ran HSE06 on five of the defect's structures and on the perfect cell, with the atoms held. Those are the states that were stable in r²SCAN or might become so, and the hybrid hasn't tested any other charge. The valence-band top is the perfect cell's highest level, moved by r²SCAN's step from its k-point to the true top, and the gap of 4.1 eV is HSE06's by our DFT code.", "As the Fermi level rises through the gap, the defect's charge goes from +1 to 0, then −1. (+1/0) lies 1.28 eV above the valence-band top and 2.81 eV below the conduction-band bottom. (0/−1) lies 2.24 eV above the valence-band top and 1.84 eV below the conduction-band bottom.", "Counting from the valence-band top, the study from r²SCAN+rVV10's energies, in the same gap, has (+1/0) at 1.10 eV; (0/−1) at 2.24 eV.", "At a charge of −1, it has 2 Si at 2.15 Å, where S had 2 Si at 2.13 Å. At a charge of 0, with one unpaired electron and 75% of the atoms' spin on one P, it has 2 Si at 2.23 Å, where S had 2 Si at 2.13 Å. At a charge of +1, it has 1 S at 2.25 Å and 2 Si at 2.30 to 2.33 Å, where S had 2 Si at 2.13 Å, and lies 0.7 Å off the site, and one S atom has moved 0.9 Å towards the defect's site.", "HSE06 often makes so wide a gap too narrow, by a few tenths of an eV or, in the widest, by over 2 eV, so levels may lie further from one edge or both than is given, and one just inside the true gap may be missed."]}, "run_times": {"this_property": ["Our DFT code, r²SCAN single point, 2 runs (12 atoms): 7 s (36 k-points) and 8 s (150 k-points) on 4 vCPUs.", "Our DFT code, r²SCAN single point with band energies, 3 runs (12 atoms): from 8 s (36 k-points, bands at 20 k-points) to 20 s (36 k-points, bands at 109 k-points) on 4 vCPUs (Intel Xeon), summing to 38 s.", "Our DFT code, HSE06 single point with band energies (12 atoms, 20 k-points, bands at 5 k-points): 48 s on 16 vCPUs (AMD EPYC).", "Our DFT code, r²SCAN DFPT Γ-point phonons, permittivity and Born charges with their ground state (12 atoms, 36 k-points, further k-points of its own for the field's response): 50 s on 4 vCPUs (Intel Xeon 6975P-C).", "pydefect, finite-size charge corrections, 19 runs: 2 to 3 s each on 4 vCPUs, summing to 44 s.", "Its runs, timed or not, include those on the perfect crystal, and the semilocal search for the defect's structures."]}}